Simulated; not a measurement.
{"title": "The residual resistivity of Al3Ti (D022) with Al on sites of Ti, 12.0 for each 100 of all its sites, which is 48% of its Ti sites", "composition, at.%": {"Ti": 13.0, "Al": 87.0}, "the perfect crystal": "Al3Ti (D022), I4/mmm (139)", "series": ["The residual resistivity of Al3Ti (D022) with Al on sites of Ti", "The residual resistivity of Al3Ti (D022) with defects, about 12 for each 100 of all the crystal's sites", "The residual resistivity of aluminides with Al on sites of the other element, about 12 for each 100 of all the crystal's sites"], "method": "The Kubo–Greenwood formula, summed by our own script on the levels and velocities of plane-wave PAW DFT in VASP 6.6.1, in r²SCAN, PBEsol and LDA, all on structures that PBEsol relaxed at 400 eV on 2×2×2 k-points. Each method has one self-consistent run on each cell, on 8 other inequivalent k-points, at 400 eV, with a Gaussian smearing of 0.1 eV and the PBE PAW datasets Al and Ti_pv. The runs have no spin, and no moments were tried. A periodic cell conducts perfectly by itself, so each one's conductivity, as a mean over directions, was summed with an added scattering rate η of 0.1 to 0.5 eV (a Lorentzian's half width), and fitted to 1/(ρ + aη) + cη. The result is the cells' mean ρ, and the extrapolation is our own. The atoms are at rest, so it leaves out phonons, as well as grain boundaries, surfaces, spin–orbit coupling and localisation beyond the cell.", "structures found by": "Three supercells of different shapes each had 48 Ti and 144 Al sites. In each, 23 random Ti atoms were replaced by Al. Each cell was shaken and relaxed on the learned potential PET-MAD, and PBEsol then relaxed its atoms and its cell. The disorder is frozen in, and wasn't annealed. We didn't calculate whether the crystal would hold so much, or would hold it in this form, so a real film may instead have other defects, clusters or a second phase.", "our tests": "We compared about 680 of our results with about 3 defects for each 100 sites, in PBEsol, with the dilute limit by another method and program, which they needn't match exactly. In hosts with ample carriers, about 530 defects with no spin gave a median of 0.99 times that limit, with four fifths between 0.78 and 1.22 times, and all between 0.3 and 2.5. Another 70 weak scatterers, whose limit is under 5 µΩ·cm, gave 0.8 to 2.3 times, and 34 that were run with spin 0.2 to 1.9. In semimetals and other hosts with few carriers, 46 gave 0.1 to 3.3 times. That leaves out the cases that we call unresolved and ten whose guests lay in another place, and no larger amount was compared. The functionals share these errors, so their spread is no bound on them.", "lab check": "This method narrowly passed its lab check on crystals. r²SCAN (or PBEsol, for three with moments) was off by a factor of 1.32 on average, where our limit for passing is 1.35, against the measured residual resistivities of 21 crystals with 2 to 26% of vacancies or solutes. It gave 0.6 to 1.3 times the measured value, but 3.5 times for one nitride whose perfect crystal is unstable. It put in the right order all ten pairs that differ only in amount, and whose measured values differ by over 20%. None had interstitials or exchanged atoms, and none was of NiAl, TiN, Ru, Mo, Rh or Ir.", "doubts": ["Some of these results are doubtful; see the notes after them."], "results": {"r²SCAN": {"the residual resistivity, in µΩ·cm": 80.1, "the same from each cell alone, µΩ·cm": [76.0, 81.2, 83.0], "the same from η of 0.2 to 0.6 eV, µΩ·cm": 82.2, "the same for the perfect crystal, which should give zero, µΩ·cm": 2.1, "states at the Fermi level, per eV and atom": 0.41, "the perfect crystal's states there": 0.4}, "PBEsol": {"the residual resistivity, in µΩ·cm": 81.1, "the same from each cell alone, µΩ·cm": [79.0, 81.1, 83.3], "the same from η of 0.2 to 0.6 eV, µΩ·cm": 83.0, "the same for the perfect crystal, which should give zero, µΩ·cm": 2.6, "states at the Fermi level, per eV and atom": 0.44, "the perfect crystal's states there": 0.42}, "LDA": {"the residual resistivity, in µΩ·cm": 82.4, "the same from each cell alone, µΩ·cm": [80.7, 82.1, 84.4], "the same from η of 0.2 to 0.6 eV, µΩ·cm": 84.1, "the same for the perfect crystal, which should give zero, µΩ·cm": 2.7, "states at the Fermi level, per eV and atom": 0.44, "the perfect crystal's states there": 0.43}}, "the methods' range, as % of their mean": 3, "the resistivity over the number of defects for each 100 of all the sites, µΩ·cm": {"r²SCAN": 6.7, "PBEsol": 6.8, "LDA": 6.9}, "each element's rough share of the states at the Fermi level within the atoms' spheres, in r²SCAN, %": {"Ti": 66, "Al": 34}, "the relaxed cells, in PBEsol": {"density, g/cm³": 3.1, "the perfect crystal's density, g/cm³": 3.43, "swelling over the perfect crystal with as many sites, % by volume (unsure by 0.5 points or more)": 2.2, "the largest principal strain of any cell against the perfect crystal, at equal volumes, % (unsure by up to 2 points)": 4.9, "rms move of the atoms from their sites, Å": 0.07, "shortest and typical distance from an atom of the first element to the nearest of the second, Å": {"Ti–Ti": [3.77, 3.86], "Ti–Al": [2.69, 2.74], "Al–Al": [2.68, 2.77]}}, "the first cell": {"vectors, Å": [[-7.88, 7.965, -8.223], [3.919, 11.827, 8.132], [11.814, 3.985, -8.215]], "atoms, Å": [["Al", 11.75, 4.03, -8.21], ["Al", 3.95, 11.97, -12.37], ["Al", 11.81, 6.04, -6.16], ["Al", -5.9, 8.03, -6.16], ["Al", -2.02, 9.95, -8.23], ["Al", 5.86, 3.95, -2.11], ["Al", -0.04, 9.93, -10.29], ["Al", -3.98, 7.92, -4.08], ["Al", -3.99, 9.94, -6.16], ["Al", -2.0, 7.95, -6.2], ["Al", 9.87, 9.9, -8.26], ["Al", -1.91, 7.85, -2.11], ["Al", 0.02, 5.91, -2.13], ["Al", 0.02, 7.87, -4.17], ["Al", -0.03, 9.92, -6.21], ["Al", 1.95, 7.91, -6.21], ["Al", 2.01, 9.94, -12.33], ["Al", 1.96, 9.93, -8.24], ["Al", 1.98, 11.94, -10.27], ["Al", 3.92, 9.94, -10.25], ["Al", 3.91, 15.89, -12.3], ["Al", 11.79, 9.89, -6.21], ["Al", -5.91, 11.88, -6.19], ["Al", 1.96, 5.93, -0.01], ["Al", 1.94, 7.84, -2.11], ["Al", 3.88, 5.93, -2.11], ["Al", 3.82, 7.88, -4.14], ["Al", 3.9, 9.88, -6.18], ["Al", 5.91, 7.94, -6.22], ["Al", 5.82, 9.9, -12.33], ["Al", 5.93, 9.94, -8.23], ["Al", 5.85, 11.92, -10.27], ["Al", 7.88, 9.91, -10.31], ["Al", -3.94, 11.88, -4.08], ["Al", 3.94, 5.94, 2.02], ["Al", -2.05, 11.96, -6.19], ["Al", 5.89, 6.02, -4.15], ["Al", 5.86, 5.94, -0.06], ["Al", 5.88, 7.9, -2.08], ["Al", 0.02, 13.92, -10.3], ["Al", 7.94, 7.95, -4.14], ["Al", 7.94, 9.88, -6.19], ["Al", 9.88, 7.94, -6.2], ["Al", 1.94, 13.9, -8.19], ["Al", 1.94, 15.87, -10.29], ["Al", 3.91, 13.85, -10.25], ["Al", -1.94, 9.88, -4.14], ["Al", -1.91, 9.89, -0.07], ["Al", -1.96, 11.9, -2.07], ["Al", 0.0, 9.9, -2.1], ["Al", -0.05, 11.94, -8.26], ["Al", -0.06, 11.93, -4.2], ["Al", -0.08, 13.92, -6.19], ["Al", 1.94, 11.91, -6.19], ["Al", 11.81, 11.9, -4.15], ["Al", 0.0, 9.86, 2.0], ["Al", 1.95, 7.94, 1.99], ["Al", 1.93, 9.92, -4.15], ["Al", 1.97, 9.88, -0.08], ["Al", 1.94, 11.88, -2.08], ["Al", 3.91, 9.85, -2.06], ["Al", 3.91, 11.83, -4.08], ["Al", 3.91, 13.84, -6.16], ["Al", 5.9, 11.84, -6.16], ["Al", 5.88, 13.81, -8.18], ["Al", 5.89, 15.85, -10.27], ["Al", 7.86, 13.87, -10.28], ["Al", 5.9, 17.88, -12.35], ["Al", 5.93, 17.87, -8.3], ["Al", 5.9, 19.88, -10.3], ["Al", -3.93, 13.9, -2.06], ["Al", -3.95, 15.87, -4.14], ["Al", 3.89, 9.83, 1.99], ["Al", -2.0, 15.83, -6.21], ["Al", 5.84, 9.82, -4.13], ["Al", 5.89, 9.83, -0.04], ["Al", 5.9, 11.84, -2.07], ["Al", 7.91, 9.85, -2.1], ["Al", 7.94, 11.92, -8.24], ["Al", 7.91, 11.82, -4.14], ["Al", 7.91, 13.81, -6.18], ["Al", 9.92, 11.89, -6.2], ["Al", -0.03, 15.83, -4.14], ["Al", 0.0, 17.79, -6.23], ["Al", 1.92, 15.88, -6.19], ["Al", 1.95, 17.84, -8.27], ["Al", 9.87, 11.87, -2.09], ["Al", 11.79, 9.94, -2.07], ["Al", -2.0, 13.82, -0.02], ["Al", -2.0, 15.85, -2.09], ["Al", -0.05, 13.82, -2.11], ["Al", 11.77, 15.78, -4.14], ["Al", -0.01, 13.8, 1.96], ["Al", 1.9, 11.78, 1.99], ["Al", 1.97, 13.82, -4.14], ["Al", 1.93, 13.8, -0.06], ["Al", 1.95, 15.87, -2.15], ["Al", 3.93, 13.85, -2.07], ["Al", 3.96, 15.88, -8.23], ["Al", 3.9, 15.87, -4.15], ["Al", 3.93, 17.86, -6.23], ["Al", 5.88, 15.86, -6.18], ["Al", 5.9, 21.76, -8.24], ["Al", 13.75, 15.79, -2.13], ["Al", -3.99, 17.81, -2.09], ["Al", 3.96, 11.87, -0.04], ["Al", 3.88, 11.83, 4.03], ["Al", 3.91, 13.83, 1.95], ["Al", 5.91, 11.87, 1.98], ["Al", 5.89, 13.82, -4.12], ["Al", 5.92, 13.91, -0.07], ["Al", 5.91, 15.88, -2.14], ["Al", 7.91, 13.88, -2.12], ["Al", 7.84, 15.79, -8.24], ["Al", 7.87, 15.84, -4.2], ["Al", 7.84, 17.8, -6.23], ["Al", 9.87, 15.79, -6.22], ["Al", 5.9, 9.89, 4.06], ["Al", -2.0, 17.84, -0.08], ["Al", 5.88, 11.85, 6.08], ["Al", 0.02, 17.9, -2.15], ["Al", 7.87, 11.86, -0.06], ["Al", 7.92, 11.87, 3.98], ["Al", 7.91, 13.88, 1.96], ["Al", 1.99, 19.81, -6.25], ["Al", 9.87, 13.84, -0.07], ["Al", 9.82, 15.8, -2.14], ["Al", 11.82, 13.8, -2.1], ["Al", 3.92, 19.79, -4.19], ["Al", 3.92, 21.75, -6.24], ["Al", 5.88, 19.74, -6.24], ["Al", 0.02, 15.88, -0.1], ["Al", -3.92, 4.05, -4.17], ["Al", -3.94, 6.05, -6.18], ["Al", 1.94, 15.87, 1.93], ["Al", 1.96, 17.93, -0.11], ["Al", 1.94, 19.84, -2.16], ["Al", 3.91, 17.89, -2.13], ["Al", 1.93, 13.85, 4.0], ["Al", 9.85, 6.06, -8.27], ["Al", -1.96, 4.05, -2.1], ["Al", -0.01, 2.04, -2.09], ["Al", 3.87, 15.86, -0.11], ["Al", 0.0, 4.02, -4.2], ["Al", -0.01, 6.04, -6.23], ["Al", 5.91, 15.85, 1.91], ["Al", 1.95, 6.0, -8.25], ["Al", 1.96, 7.93, -10.27], ["Al", 7.82, 17.79, -2.16], ["Al", 7.81, 19.69, -4.22], ["Al", 7.83, 21.77, -6.25], ["Al", 9.83, 19.81, -6.26], ["Al", 5.89, 13.83, 4.0], ["Al", 1.97, 2.01, -0.06], ["Al", 1.97, 4.0, -2.11], ["Al", 3.97, 2.0, -2.1], ["Al", 3.92, 3.97, -4.16], ["Al", 3.9, 5.97, -6.21], ["Al", 5.92, 3.99, -6.19], ["Al", 9.88, 17.86, -4.21], ["Al", 5.91, 5.97, -8.24], ["Al", 5.91, 7.96, -10.29], ["Al", 11.82, 17.85, -2.16], ["Al", 11.86, 15.81, -0.07], ["Al", 7.88, 3.99, -4.12], ["Al", 7.94, 6.01, -6.2], ["Al", 9.87, 4.03, -6.15], ["Ti", 9.87, 13.83, 3.98], ["Ti", -3.98, 8.02, -8.23], ["Ti", -1.95, 5.98, -4.19], ["Ti", 0.01, 8.06, -8.22], ["Ti", 0.05, 3.98, -0.06], ["Ti", 1.94, 5.91, -4.19], ["Ti", 3.97, 7.98, -8.25], ["Ti", 3.91, 3.98, -0.02], ["Ti", 7.83, 7.95, -8.27], ["Ti", 1.98, 13.9, -12.32], ["Ti", 0.03, 7.89, -0.09], ["Ti", 3.91, 11.83, -8.15], ["Ti", 5.86, 13.94, -12.28], ["Ti", 3.91, 7.87, -0.06], ["Ti", 7.81, 7.88, -0.04], ["Ti", 9.9, 9.91, -4.13], ["Ti", -2.03, 13.86, -4.12], ["Ti", 0.0, 11.83, -0.08], ["Ti", 1.94, 9.86, 4.08], ["Ti", 9.83, 13.8, -4.15], ["Ti", 3.98, 19.81, -8.27], ["Ti", 1.95, 17.84, -4.19], ["Ti", 5.82, 17.79, -4.19], ["Ti", 7.86, 19.84, -8.24], ["Ti", 7.9, 15.87, -0.1]]}, "notes_on_the_results": {"doubts": ["A cell changed its shape by 5%, which a film's surroundings might not allow."]}, "run_times": ["relaxations with the learned potential PET-MAD, and not DFT, 4 runs (192 atoms): 25 to 29 s each on 4 vCPUs (Intel Xeon).", "PBEsol relaxation, in VASP, 4 runs (192 atoms): 343 to 977 s each on 32 vCPUs (AMD EPYC, Intel Xeon).", "r²SCAN single point with optical matrix elements, in VASP, 6 runs (192 atoms): 886 to 2,121 s each on 32 vCPUs (AMD EPYC, Intel Xeon).", "PBEsol single point with optical matrix elements, in VASP, 6 runs (192 atoms): 822 to 1,432 s each on 32 vCPUs (AMD EPYC).", "LDA single point with optical matrix elements, in VASP, 6 runs (192 atoms): 709 to 1,418 s each on 32 vCPUs (AMD EPYC, Intel Xeon)."]}